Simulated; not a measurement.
{"formula": "Tl2WCl6", "space_group": "I4/mmm", "property": "quasiparticle band gap", "method": {"name": "G₀W₀ from HSE06, without phonons or spin–orbit coupling", "program": "VASP 6.6.1", "known_error": "We have no test on such magnets, and in our tests on 15 magnetic insulators of 3d metals, G₀W₀ from HSE06 was within 0.45 eV of the measured gap, mostly an optical one, in five of divalent manganese, and 0.8 to 1.8 eV too wide in the others, but in one more, which r²SCAN leaves nearly without a gap, it was 1.1 eV too narrow."}, "notes": ["The d orbitals of W are filled as in the ground state, but neither HSE06 nor G₀W₀ has a U.", "Whether the gap is direct is judged in the zone of the magnetic cell, which is twice as large as the crystal's primitive cell and folds its bands.", "VASP gives the quasiparticle levels, in the ground state's magnetic order, and our own scripts extrapolate them in k-points and basis and interpolate them between k-points.", "The remaining notes are on the crystal's structure and ground state.", "The magnetic orders were compared without spin–orbit coupling, which is strong on W, and can change which is lowest.", "r²SCAN+U+rVV10 can choose the wrong magnetic order, or give one to a crystal that really has none.", "With a U, an order of the d orbitals can distort a crystal far more than it really does."], "caution": "The crystal's structure or ground state is in some doubt; see the notes after the results.", "values": {"band_gap_eV": 1.99, "gap_type": "indirect", "least_direct_gap_eV": 2.18, "numerical_error_eV": 0.16, "band_gap_with_spin_orbit_eV": null, "band_gap_in_HSE06_eV": 1.12, "quasiparticle_weight_at_valence_top": 0.79, "quasiparticle_weight_at_conduction_bottom": 0.79}, "structure": {"cell": {"a": 6.8, "c": 10.164}, "sites": [["Tl", "4d", 0, 0.5, 0.25], ["W", "2a", 0, 0, 0], ["Cl", "4e", 0, 0, 0.239], ["Cl", "8h", 0.2467, 0.2467, 0]], "relaxed_in": "r²SCAN+U+rVV10 (U = 3 eV on W)", "starting_structure": "a calculated one from the Materials Project"}, "ground_state": {"method": "r²SCAN+U+rVV10", "program": "our DFT code", "energy_above_hull_meV_per_atom": 0, "band_gap_eV": 1.35, "band_gap_with_spin_orbit_eV": 1.28, "magnetic_order": "antiferromagnetic"}, "notes_on_the_results": {"notes": ["By their charge within the atoms' spheres, the states at the top are 50% W d and 25% Cl p, and those at the bottom 58% W d. In these runs HSE06's own gap is 1.12 eV. The electrons' permittivity ε∞, in the RPA on HSE06's orbitals, is 3.6 on the finest mesh. The quasiparticles' weights Z are 0.79 at the top and 0.79 at the bottom.", "Convergence: meshes of 2 and 8 k-points, with the screening and the empty bands cut off at 100 eV, put the two edge states 1.87 eV apart. Extrapolating the mesh changes that by +0.01 eV, and extrapolating the basis by +0.11 eV. These steps are numerical, and only their sum is G₀W₀'s gap. The basis's effect was found by G₀W₀ from r²SCAN+U on a coarse mesh, in the chemical cell with parallel spins, with cutoffs of up to 350 eV, and carried to these states by a fit on their orbitals. The gap's numerical error is about ±0.16 eV, mostly from the basis.", "With spin–orbit coupling and the spins along c, the gap is 1.87 eV. The shifts are those of like states in self-consistent r²SCAN+U, at the edges' k-points and others near them in energy. That run has a U of 4 eV, starts from the collinear filling of the d orbitals, and tries no other. These values with the coupling are unsure, since on Tl and W the coupling may be strong enough to reorder a shell or to bring another level to the gap, which such shifts would miss.", "The basis's effect was found from orbitals whose gap on the coarse mesh is 2.3 eV, far from HSE06's. In our tests on three fluorides of Cu and Cr with such a difference, that effect was wrong by up to 0.6 eV, in either direction. The numerical error allows only 0.15 eV for this. Spin–orbit coupling on W could move the gap by tenths of an eV or more, either way. Spin–orbit coupling on Tl can narrow the gap by tenths of an eV or more where its p or d states form a band edge, above all a degenerate one.", "The remaining notes are on the crystal's structure and ground state.", "The crystal's relaxation began in space group Fm-3m with 9 atoms in the primitive cell, and didn't keep that symmetry.", "The gap in r²SCAN+U+rVV10 may be too narrow, but a U on Mo or W can also open a gap in a crystal that is really a metal."]}, "run_times": {"this_property": ["VASP, G₀W₀@HSE06 quasiparticle energies with ground states in r²SCAN+U and HSE06 (18 atoms, 2 k-points, 1,168 bands, 100 eV screening cutoff, spin-polarised): 25 min on 16 vCPUs (Intel Xeon).", "VASP, G₀W₀@HSE06 quasiparticle energies with ground states in r²SCAN+U and HSE06 (18 atoms, 2×2×2 k-mesh, 1,152 bands, 100 eV screening cutoff, spin-polarised): 3.5 h on 32 vCPUs (Intel Xeon).", "VASP, G₀W₀@r²SCAN+U quasiparticle energies with their ground state (9 atoms, 1 k-point, 576 bands, 100 eV screening cutoff, spin-polarised): 1.8 min on 16 vCPUs (Intel Xeon).", "VASP, G₀W₀@r²SCAN+U quasiparticle energies with their ground state, 2 runs (9 atoms, 1 k-point, spin-polarised): 9.0 min (2,272 bands, 260 eV screening cutoff) and 22 min (3,552 bands, 350 eV screening cutoff) on 32 vCPUs (AMD EPYC).", "VASP, r²SCAN+U band energies with and without spin–orbit coupling, including their ground state (18 atoms, 1 k-point, spin-polarised): 14 min on 16 vCPUs (AMD EPYC).", "Together these used 138 vCPU-hours."]}}